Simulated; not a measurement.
{"formula": "SrCuGe", "space_group": "Imm2", "property": "orbital make-up of the electronic states", "method": {"name": "r²SCAN, with Löwdin's projections of the states", "program": "our DFT code", "known_error": "In our tests on 61 crystals, our DFT code and VASP agreed within 0.05 eV on a centre and 1 point on a share nine times in ten, but another choice of orbitals often changes a share by 10 to 60% of itself, and typically moves a centre by 0.1 eV, or by 0.3 for an early metal's d and 0.7 for a metal's p."}, "notes": ["Our DFT code projects the states on free atoms' orbitals, made orthogonal by Löwdin's method, and our own script averages over energy, so counts and shares are approximate.", "A shell's centre is the mean energy of the middle 80% of its filled states, over all its element's atoms, and its marks are the means around their 10% and 90% points. Its count includes its share of the bonds, so a formally empty shell has one too.", "Energies are from the Fermi level, and states are counted down to −12 eV, or −17 for Ge 4s and Ge 4p. A shell may have gaps between its marks, so its centre is a mean and needn't be a level. Weight in a distant band can pull a mark far out, and the centre too.", "Densities of states are of both spins, and are converged to about 5%, except beside narrow peaks and in dips. Those at the Fermi level are averaged over about 0.1 eV, so beside a steep edge they take in its tail.", "The rest of the states lies in shells that aren't named, such as most elements' outer s, or in no orbital, as between the atoms. Most metals' empty p shells aren't projected on, so their neighbours' counts and shares take in part of that weight.", "The empty d shell of Sr is projected on for the shares, and not for the counts.", "The d shell of Sr is wide enough to take in part of the neighbours' states, so its weight at the Fermi level can be too high."], "caution": "The crystal's structure or ground state is in some doubt; see the notes after the results.", "values": {"filled_shells": {"Cu 3d": {"electrons_per_atom": 9.8, "centre_eV": -3.1, "lower_mark_eV": -3.6, "upper_mark_eV": -2.4}, "Ge 4s": {"electrons_per_atom": 1.7, "centre_eV": -8.51, "lower_mark_eV": -9.5, "upper_mark_eV": -4.7}, "Ge 4p": {"electrons_per_atom": 3.7, "centre_eV": -2.4, "lower_mark_eV": -4.4, "upper_mark_eV": -0.8}}, "states_at_the_fermi_level_per_eV_per_atom": 0.31, "mean_states_per_eV_per_atom_in_ranges_from_the_fermi_level": {"−1.5 to 0 eV": 0.41, "−0.3 to 0 eV": 0.23, "0 to 0.3 eV": 0.41, "0 to 1.5 eV": 0.46}, "shares_at_the_fermi_level_percent": {"Ge 4p": 48, "Sr 4d": 28, "Cu 3d": 9, "Ge 4s": 4, "the rest": 12}, "states_at_the_fermi_level_per_eV_per_atom_of_its_element": {"Sr 4d": 0.26, "Cu 3d": 0.08, "Ge 4s": 0.034, "Ge 4p": 0.45}}, "structure": {"cell": {"a": 4.466, "b": 7.613, "c": 7.689}, "sites": [["Sr", "2a", 0, 0, 0], ["Sr", "2b", 0, 0.5, 0.064], ["Cu", "4d", 0, 0.2228, 0.3657], ["Ge", "4d", 0, 0.3005, 0.7007]], "relaxed_in": "r²SCAN", "starting_structure": "a calculated one from the Alexandria database"}, "ground_state": {"method": "r²SCAN", "program": "our DFT code", "energy_above_hull_meV_per_atom": 70, "magnetic_order": "none"}, "notes_on_the_results": {"notes": ["Within 1.5 eV of the Fermi level the density of states, per eV and atom and averaged over about 0.1 eV, is highest (0.88) at −1.45 eV. Within 1.5 eV of the Fermi level it is lowest (0.16) at +0.70 eV.", "The remaining notes are on the crystal's structure and ground state.", "Another structure of this formula, one built by analogy with a form of SrCuSi, in space group P6_3/mmc, lies 53 meV per atom below the crystal."]}, "run_times": {"this_property": ["Our DFT code, r²SCAN single point with density of states, 2 runs (6 atoms, 9×9×9 k-mesh, 17×17×17 k-mesh for the density of states): 75 s to 1.8 min each on 16 vCPUs (Intel Xeon).", "Of these, the runs added for the analysis of the shells (methods run: r²SCAN) used 29 vCPU-minutes.", "Of these, the runs added for the analysis of the Fermi level (methods run: r²SCAN) used 20 vCPU-minutes.", "A calculation may also rest on runs that weren't added for it."]}}